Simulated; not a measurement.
{"formula": "BaLaAgSeS2", "space_group": "Cmcm", "property": "Seebeck coefficient against doping and temperature", "of": {"carriers": "holes"}, "method": {"name": "Boltzmann equation at a constant relaxation time, on r²SCAN's bands with spin–orbit coupling and without rVV10", "program": "The DFT code and BoltzTraP2 26.3.1", "known_error": "In our only tests with gaps over 1 eV in r²SCAN, on three oxides and TiCoSb, whose gaps reach 2.2 eV, it fell short of all 14 measured coefficients, typically by a third. Our checks add no k-points between the lines that a note describes, so a value can occasionally be off by several times what they show, above all where many bands cross near an edge, as in a supercell."}, "notes": ["Each mass is that of one parabolic band with as many holes and the same conductivity or Seebeck coefficient.", "The values without an axis are for grains of all orientations side by side.", "While one sign of carrier conducts, the coefficient depends on how the relaxation time changes with energy, and not on its length. The second set of values has scattering in proportion to the density of states, which in doped crystals missed measurements by more, nearly always falling short, and sometimes had the wrong sign.", "Doping only moves the Fermi level in the static crystal's bands, which is crude at 10²¹ per cm³. Phonon drag and polarons are left out, and whether the crystal can be so doped or so heated isn't calculated.", "The remaining notes are on the crystal's structure and ground state.", "r²SCAN+rVV10 puts Cu's and Ag's filled d levels too high, so such a compound's gap is typically 0.6 to 1.1 eV too narrow, and can close."], "structure": {"cell": {"a": 4.264, "b": 13.93, "c": 11.003}, "sites": [["Ag", "4c", 0, 0.4732, 0.25], ["Ba", "4c", 0, 0.759, 0.25], ["La", "4a", 0, 0, 0], ["Se", "4c", 0, 0.0873, 0.25], ["S", "8f", 0, 0.3659, 0.0652]], "relaxed_in": "r²SCAN+rVV10", "starting_structure": "a calculated one from the Open Quantum Materials Database"}, "values": {"net_doping_per_cm3": [1e+18, 1e+19, 1e+20, 1e+21], "seebeck_coefficient_microvolt_per_K": {"300 K": [503, 311, 157, 63], "600 K": [646, 449, 263, 115], "900 K": [720, 522, 328, 155]}, "seebeck_coefficient_with_scattering_by_density_of_states_microvolt_per_K": {"300 K": [414, 221, 65, 14], "600 K": [535, 339, 156, 38], "900 K": [613, 415, 224, 70]}, "seebeck_coefficient_by_axis_microvolt_per_K": {"a": {"300 K": [486, 293, 140, 70], "600 K": [636, 440, 258, 125], "900 K": [721, 523, 330, 164]}, "b": {"300 K": [511, 318, 159, 71], "600 K": [653, 456, 270, 128], "900 K": [730, 532, 338, 166]}, "c": {"300 K": [531, 338, 180, null], "600 K": [656, 459, 268, null], "900 K": [714, 516, 320, 138]}}, "conductivity_over_relaxation_time_1e18_per_ohm_m_s": {"300 K": [0.027, 0.26, 2.2, 16], "600 K": [0.019, 0.19, 1.8, 14], "900 K": [0.015, 0.15, 1.4, 12]}, "conductivity_over_relaxation_time_by_axis_1e18_per_ohm_m_s": {"a": {"300 K": [0.044, 0.42, 3.2, 20], "600 K": [0.028, 0.27, 2.5, 19], "900 K": [0.021, 0.21, 2.0, 17]}, "b": {"300 K": [0.012, 0.12, 1.1, 7.4], "600 K": [0.0093, 0.092, 0.88, 7.0], "900 K": [0.0075, 0.074, 0.73, 6.2]}, "c": {"300 K": [0.024, 0.24, 2.3, 19], "600 K": [0.02, 0.2, 2.0, 15], "900 K": [0.016, 0.16, 1.5, 12]}}, "undoped_seebeck_coefficient_microvolt_per_K": {"900 K": -418}, "undoped_seebeck_coefficient_with_scattering_by_density_of_states_microvolt_per_K": {"900 K": -796}, "undoped_seebeck_coefficient_by_axis_microvolt_per_K": {"a": {"900 K": -521}, "b": {"900 K": -554}, "c": {"900 K": null}}, "undoped_conductivity_over_relaxation_time_1e18_per_ohm_m_s": {"900 K": 1.6e-05}, "undoped_conductivity_over_relaxation_time_by_axis_1e18_per_ohm_m_s": {"a": {"900 K": 2.5e-05}, "b": {"900 K": 9.6e-06}, "c": {"900 K": 1.3e-05}}, "undoped_carriers_of_each_sign_per_cm3": {"900 K": 360000000000000.0}, "fermi_level_below_the_valence_band_top_eV": {"300 K": [-0.08, -0.02, 0.06, 0.2], "600 K": [-0.25, -0.13, 0.0, 0.17], "900 K": [-0.44, -0.26, -0.08, 0.13]}, "conductivity_mass_in_electron_masses": {"300 K": [1.1, 1.1, 1.3, 1.8], "600 K": [1.5, 1.5, 1.6, 2.0], "900 K": [1.9, 1.9, 2.0, 2.4]}, "seebeck_mass_in_electron_masses": {"300 K": [1.1, 1.1, 1.4, 2.1], "600 K": [1.6, 1.6, 1.8, 2.1], "900 K": [1.9, 1.9, 2.0, 2.1]}, "highest_power_factor_over_relaxation_time_1e10_W_per_m_K2_s": {"300 K": 7.2, "600 K": 19, "900 K": 28}, "doping_at_that_power_factor_per_cm3": {"300 K": 5e+20, "600 K": 6e+20, "900 K": 9e+20}, "seebeck_coefficient_at_that_power_factor_microvolt_per_K": {"300 K": 93, "600 K": 141, "900 K": 163}, "with_a_coefficient_of_at_least_100_microvolt_per_K": {"highest_power_factor_over_relaxation_time_1e10_W_per_m_K2_s": {"300 K": 7.1}, "doping_at_that_power_factor_per_cm3": {"300 K": 4e+20}, "seebeck_coefficient_at_that_power_factor_microvolt_per_K": {"300 K": 100}}, "gap_of_these_bands_eV": 2.05}, "ground_state": {"method": "r²SCAN+rVV10", "program": "dft", "energy_above_hull_meV_per_atom": 22, "magnetic_order": "none"}, "notes_on_the_results": {"notes": ["The bands have a gap of 2.05 eV, against a gap of 2.09 eV without spin–orbit coupling. r²SCAN puts empty f bands too low and filled ones too high, so these results would be unreliable if the narrow f bands of La lay near a band edge, which this calculation doesn't tell.", "Within 0.3 eV of their top, the valence bands have maxima at Γ (one valley), at Γ (one valley, 0.08 eV lower) and at Γ (one valley, 0.21 eV lower).", "The sums count the calculated bands' states within 1.2 eV of the band edges, with BoltzTraP2's limit on the Fermi function's argument (fd._FD_XMAX) set to 60. For the second set, our script finds the mean squared velocity at each energy in bins of 0.005 meV, on up to eight randomly shifted k-meshes.", "BoltzTraP2 interpolated the bands from 309 k-points that symmetry leaves distinct, and misses further points near the edges by about 1 meV. The crystal's lattice planes lie up to 11.0 Å apart, so each k-point near a band edge was put on a line of 12 across the zone, at right angles to those planes. As a check, the sums were repeated with lines of half as many, and with a Fourier series that is smoother from one line to the next, each time with other random shifts. That changes the given tables of Seebeck coefficients and conductivities by 5% or less, with a coefficient's size taken as at least 86 μV/K and at most 500. Any that it changes by over 5%, or doesn't give, is null, as is an axis's coefficient wherever its conductivity is. So is any mass or power factor that rests on one, or itself changes by over 10%, or whose best doping isn't settled.", "The undoped values hang on the gap, and the coefficient above all on the assumption that electrons and holes have the same relaxation time. At 900 K they hold only for a perfect crystal, since a real one's defects can outnumber so few carriers. At 300 and 600 K so few carriers cross the gap that they aren't given.", "The highest power factor is sought among the dopings of 10¹⁷ to 10²¹ per cm³ that give the coefficient the carriers' own sign, and leave the Fermi level within 0.5 eV of the gap. At 300 K its coefficient is under 100 μV/K in size, so the carriers' own conduction of heat would leave a poor thermoelectric."]}, "run_times": {"this_property": ["r²SCAN single point, 2 runs (12 atoms): 13 s (40 k-points) and 13 s (144 k-points) on 4 vCPUs (AMD EPYC).", "r²SCAN single point with band energies, 2 runs (12 atoms, 40 k-points): 13 s (bands at 8 k-points) and 21 s (bands at 52 k-points) on 4 vCPUs (AMD EPYC).", "r²SCAN+SOC single point with band energies, 3 runs (12 atoms, 40 k-points): from 30 s (bands at 39 k-points) to 76 s (bands at 90 k-points) on 16 vCPUs (Intel Xeon), summing to 3.0 min.", "r²SCAN+SOC single point with band energies (12 atoms, 40 k-points, bands at 184 k-points): 1.8 min on 16 vCPUs (Intel Xeon).", "BoltzTraP2, band interpolation and Boltzmann transport, 3 runs (12 atoms, 13 bands): from 15 s (309 irreducible k-points) to 19 s (205 irreducible k-points) on 4 vCPUs (Intel Xeon), summing to 49 s.", "BoltzTraP2, band interpolation and search for valleys (12 atoms, 13 bands, 131 irreducible k-points): 4 s on 4 vCPUs (AMD EPYC).", "Together these used 84 vCPU-minutes."]}}